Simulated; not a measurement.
{"formula": "BaCaSi", "space_group": "Pnma", "property": "Bader charges", "method": {"name": "r²SCAN, with Bader's analysis of the density", "program": "our DFT code", "known_error": "In our tests on over 100 crystals, our DFT code's and VASP's mean charges of an element differed by 0.01 e in the median, and by about 0.3 e at most, in perchlorates, where our DFT code's match a calculation with all the electrons."}, "notes": ["A Bader charge is not an oxidation state: in a salt it's usually smaller, and in an alloy it also counts how the atoms share the space.", "Our own script averages the atoms' charges, and gives any maximum of the density on a bond between two like atoms of a non-metal or metalloid to those atoms."], "caution": "The crystal's structure or ground state is in some doubt; see the notes after the results.", "structure": {"cell": {"a": 8.569, "b": 5.076, "c": 9.125}, "sites": [["Ba", "4c", 0.0273, 0.25, 0.1768], ["Ca", "4c", 0.1418, 0.25, 0.5754], ["Si", "4c", 0.2825, 0.25, 0.8927]], "relaxed_in": "r²SCAN", "starting_structure": "a calculated one from the Materials Project"}, "values": {"mean_charges_e": {"Ba": 1.13, "Ca": 1.3, "Si": -2.43}, "mean_basin_volumes_Å3": {"Ba": 32.0, "Ca": 16.6, "Si": 50.6}}, "ground_state": {"method": "r²SCAN", "program": "our DFT code", "energy_above_hull_meV_per_atom": 0, "magnetic_order": "none"}, "notes_on_the_results": {"notes": ["The remaining notes are on the crystal's structure and ground state.", "In r²SCAN, a gap as narrow as this crystal's is often half the real one, or less."]}, "run_times": {"this_property": ["Our DFT code, r²SCAN single point with Bader charges (12 atoms, 90 k-points): 27 s on 4 vCPUs (AMD EPYC)."]}}